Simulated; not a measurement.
{"formula": "CuAsS2", "space_group": "Pnma", "property": "band gap under pressure", "method": {"name": "r²SCAN+rVV10, from cells of slightly less and more volume with the shape and atoms relaxed, at 0 K", "program": "dft", "known_error": "In our tests of r²SCAN on nine mostly stiff crystals without moments, the gap's dE/d ln V was on average 1.0 eV from the measured one and its dE/dP 7 meV per GPa, though a soft crystal's error per GPa can be many times that."}, "notes": ["Its molecules, chains or layers are only weakly bound to one another, so the modulus, and any slope per GPa, is rough.", "The remaining notes are on the crystal's structure and ground state.", "r²SCAN+rVV10 puts Cu's and Ag's filled d levels too high, so such a compound's gap is typically 0.6 to 1.1 eV too narrow, and can close."], "caution": "Some of these results are doubtful; see the notes after them.", "values": {"gap_slope_with_pressure_meV_per_GPa": null, "gap_slope_with_log_volume_eV": null, "least_direct_gap_slope_with_log_volume_eV": null, "hydrostatic_bulk_modulus_GPa": 44.2}, "structure": {"cell": {"a": 5.885, "b": 3.595, "c": 14.305}, "sites": [["Cu", "4c", 0.2448, 0.25, 0.1765], ["As", "4c", 0.2477, 0.25, 0.9298], ["S", "4c", 0.1208, 0.25, 0.5969], ["S", "4c", 0.3635, 0.25, 0.3265]], "relaxed_in": "r²SCAN+rVV10", "starting_structure": "a calculated one from the Alexandria database"}, "ground_state": {"method": "r²SCAN+rVV10", "program": "dft", "energy_above_hull_meV_per_atom": 47, "band_gap_eV": 0.49, "magnetic_order": "none"}, "notes_on_the_results": {"notes": ["With 2% less and more volume (steps of 0.02 in ln V), and the shape and atoms relaxed, the pressure changes by +0.96 and −0.81 GPa, which is a bulk modulus of 44.2 GPa. Each 1% of volume changes a by 0.27%, b by 0.18% and c by 0.55%.", "The r²SCAN+rVV10 gap changes by +83 meV when squeezed and by −66 meV when stretched. Those make no single slope. The squeezed side alone gives a dE/d ln V of −4.15 eV and the stretched side −3.28, and neither counts as a result.", "The least direct gap changes by +66 meV when squeezed and by −50 meV when stretched. Those make no single slope. The squeezed side alone gives a dE/d ln V of −3.29 eV and the stretched side −2.52, and neither counts as a result."]}, "run_times": {"this_property": ["r²SCAN+rVV10 relaxation in a fixed cell, 8 runs (16 atoms, 140 k-points): from 7 s (2 steps) to 31 s (7 steps) on 16 vCPUs, summing to 2.1 min.", "r²SCAN+rVV10 single point with band energies, 3 runs (16 atoms, 84 k-points, bands at 39 k-points): 11 to 20 s each on 16 vCPUs, summing to 42 s.", "Together these used 45 vCPU-minutes."]}}